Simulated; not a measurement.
{"formula": "GdNi7O12", "space_group": "Im-3", "property": "band gap", "method": {"name": "HSE06, without phonons or spin–orbit coupling", "program": "dft", "known_error": "In our tests HSE06 and r²SCAN disagreed on which magnets are half-metals, as on Co₂MnSi and Co₂FeSi, and we have no test of one spin's gap against measurement."}, "notes": ["HSE06 exaggerates a metal's splitting of the spins, and can make a half-metal of one that really has no such gap, or no moments.", "The calculation keeps the crystal's symmetry, so it could miss a gap that needs orbitals or charges to order, or atoms to pair.", "The remaining notes are on the crystal's structure and ground state.", "r²SCAN+U can choose the wrong magnetic order, or give one to a crystal that really has none."], "caution": "Some of these results are doubtful; see the notes after them.", "values": {"band_gap_eV": 0.0, "gap_of_one_spin_eV": 3.1, "sizes_of_the_largest_moments_within_atomic_spheres_μB": {"Gd": 6.95, "Ni": 1.12}}, "structure": {"cell": {"a": 7.204}, "sites": [["Gd", "2a", 0, 0, 0], ["Ni", "6b", 0, 0.5, 0.5], ["Ni", "8c", 0.25, 0.25, 0.25], ["O", "24g", 0, 0.1752, 0.3085]], "relaxed_in": "r²SCAN+U (U = 2.4 eV on Ni)", "starting_structure": "a calculated one from the Open Quantum Materials Database"}, "ground_state": {"method": "r²SCAN+U", "program": "dft", "energy_above_hull_meV_per_atom": 64, "band_gap_eV": 0.0, "magnetic_order": "ferromagnetic", "kind_of_order_is_decided_in_this_method": false}, "notes_on_the_results": {"notes": ["It is a half-metal in HSE06: the minority spin has a gap of 3.10 eV, with the Fermi level about 1.4 eV above the gap's lower edge.", "HSE06's state is the lower of two that were found with the d or f orbitals filled differently, by 312 meV per atom.", "In r²SCAN+U it is a half-metal too.", "The remaining notes are on the crystal's structure and ground state.", "The magnetic order is undecided, since the lowest states are too close to rank with confidence.", "The Ni ions lie on a symmetry axis and, by a rough count from the net moment, may have their d level partly filled, and no run started from a Jahn–Teller distortion that alternates from ion to ion. So r²SCAN+U could have missed a gap that needs such a distortion, or an order of the orbitals or charges.", "The crystal comes out as a metal with its U, which suits insulators: a U favours moments, and an order of charges or orbitals that would open a gap can be missed."]}, "run_times": {"this_property": ["HSE06 single point with band energies, 2 runs (20 atoms, 5×5×5 k-mesh, bands at 7 k-points, spin-polarised): 6.4 to 7.3 min each on 16 vCPUs (AMD EPYC).", "PBEsol+U single point, 6 runs (20 atoms, 3×3×3 k-mesh, spin-polarised): 7 to 39 s each on 4 vCPUs (AMD EPYC), summing to 2.0 min.", "PBEsol+U search for the lowest filling of the orbitals (20 atoms, 3×3×3 k-mesh, spin-polarised, light settings): 2.8 min on 4 vCPUs (AMD EPYC).", "Together these used 4.0 vCPU-hours."]}}